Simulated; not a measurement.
{"formula": "CaSc2Te4", "space_group": "P2/m", "property": "band gap", "method": {"name": "HSE06, without phonons or spin–orbit coupling, but for the values that name the coupling", "program": "dft"}, "notes": ["The change that spin–orbit coupling makes to the gap is from HSE06 made self-consistent with it.", "In our tests on 16 gaps under 4 eV, HSE06 with the coupling was 0.2 eV narrower than measured on average, and it can be 1 eV narrower in an ionic crystal.", "The remaining notes are on the crystal's structure and ground state.", "The ground state's two gaps alone don't show whether spin–orbit coupling has inverted the bands."], "structure": {"cell": {"a": 7.175, "b": 4.211, "c": 7.577, "beta": 107.71}, "sites": [["Ca", "1a", 0, 0, 0], ["Sc", "1f", 0, 0.5, 0.5], ["Sc", "1g", 0.5, 0, 0.5], ["Te", "2m", 0.2457, 0, 0.7289], ["Te", "2n", 0.2647, 0.5, 0.2661]], "relaxed_in": "r²SCAN+rVV10", "starting_structure": "a calculated one, made by putting other elements into a structure from the Materials Project or the Crystallography Open Database and relaxing it with the learned potential PET-OMat"}, "values": {"band_gap_eV": 0.85, "gap_type": "direct", "valence_top_at": "Γ", "conduction_bottom_at": "Γ", "least_direct_gap_eV": 0.85, "band_gap_with_spin_orbit_eV": 0.54, "least_direct_gap_with_spin_orbit_eV": 0.54}, "ground_state": {"method": "r²SCAN+rVV10", "program": "dft", "energy_above_hull_meV_per_atom": 19, "band_gap_eV": 0.44, "band_gap_with_spin_orbit_eV": 0.17, "magnetic_order": "none"}, "notes_on_the_results": {"on_the_method": {"known_error": "In our tests on 27 semiconductors to which it gave under 1 eV, HSE06 missed the measured gap by 0.2 eV on average."}}, "run_times": {"this_property": ["HSE06 single point with band energies, 2 runs (7 atoms): 14 s (45 k-points, bands at 4 k-points) and 25 s (80 k-points, bands at 3 k-points) on 16 vCPUs (AMD EPYC).", "HSE06+SOC single point (7 atoms, 45 k-points): 84 s on 16 vCPUs (AMD EPYC).", "HSE06+SOC single point with band energies (7 atoms, 45 k-points, bands at 7 k-points): 2.9 min on 16 vCPUs (AMD EPYC).", "Together these used 79 vCPU-minutes."]}}